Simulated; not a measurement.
{"formula": "MgMo2O7", "space_group": "P2_1/c", "property": "shifts of the vibrations at Γ with pressure", "method": {"name": "harmonic modes at Γ, from force constants by perturbation theory in r²SCAN, in cells with 2% less and more volume, with the shape and atoms relaxed", "program": "The DFT code, with our own scripts for the modes and their slopes", "known_error": "In our tests on 14 insulators without moments, half of 62 measured slopes, all under 10 cm⁻¹ per GPa, were met within 0.4, and nine in ten within 1.1."}, "notes": ["A Grüneisen parameter is −d ln ν/d ln V, and a slope is that times the frequency over the bulk modulus, both at zero pressure and 0 K.", "Under 50 cm⁻¹ neither a Grüneisen parameter nor a slope counts as a value, since a small error in the forces can change them much.", "In our tests, two codes' Grüneisen parameters differed by up to 0.15 for lines above 170 cm⁻¹, and mostly by up to 0.4 for those from 90 to 150, and none under 90 was compared. For a line near 90 cm⁻¹ that pressure softens fast, they were −5.9 and −4.4.", "Polar modes are taken at their transverse frequencies.", "The cell's angles change too, so the axes' changes needn't add up to the volume's.", "The remaining notes are on the crystal's structure and ground state.", "In a wide-gap oxide of Ti, V, Nb, Ta, Mo or W, the gap in r²SCAN is typically 0 to 15% below the measured edge of absorption, by our tests."], "structure": {"cell": {"a": 8.139, "b": 5.708, "c": 15.038, "beta": 114.98}, "sites": [["Mg", "4e", 0.0145, 0.1271, 0.41], ["Mo", "4e", 0.2469, 0.626, 0.3633], ["Mo", "4e", 0.2914, 0.1341, 0.1276], ["O", "4e", 0.1102, 0.6133, 0.2388], ["O", "4e", 0.1392, 0.1341, 0.5651], ["O", "4e", 0.1767, 0.6301, 0.5966], ["O", "4e", 0.1945, 0.1088, 0.9216], ["O", "4e", 0.1975, 0.6194, 0.909], ["O", "4e", 0.3533, 0.1754, 0.2495], ["O", "4e", 0.4929, 0.6273, 0.3907]], "relaxed_in": "r²SCAN", "starting_structure": "a measured one from the Crystallography Open Database"}, "values": {"highest_mode_slope_cm-1_per_GPa": 2.7, "highest_mode_gruneisen_parameter": 0.07, "least_gruneisen_parameter_of_modes_from_50_cm-1": null, "modes": [{"frequency_cm-1": 32, "symmetry": "Bu", "allowed_in": "infrared", "gruneisen_parameter": null, "slope_cm-1_per_GPa": null, "kinetic_energy_and_motion": "Mo 57%, O 37%; shifts Mo₂O₇ groups"}, {"frequency_cm-1": 36, "symmetry": "Au", "allowed_in": "infrared", "gruneisen_parameter": null, "slope_cm-1_per_GPa": null, "kinetic_energy_and_motion": "Mo 55%, O 39%; shifts Mo₂O₇ groups"}, {"frequency_cm-1": 44, "symmetry": "Ag", "allowed_in": "Raman", "gruneisen_parameter": null, "slope_cm-1_per_GPa": null, "kinetic_energy_and_motion": "Mo 48%, O 46%; shifts Mo₂O₇ groups"}, {"frequency_cm-1": 49, "symmetry": "Bg", "allowed_in": "Raman", "gruneisen_parameter": null, "slope_cm-1_per_GPa": null, "kinetic_energy_and_motion": "Mo 51%, O 45%; shifts Mo₂O₇ groups"}, {"frequency_cm-1": 50, "symmetry": "Au", "allowed_in": "infrared", "gruneisen_parameter": null, "slope_cm-1_per_GPa": null, "kinetic_energy_and_motion": "Mo 54%, O 45%; turns Mo₂O₇ groups"}, {"frequency_cm-1": 52, "symmetry": "Bg", "allowed_in": "Raman", "gruneisen_parameter": null, "slope_cm-1_per_GPa": null, "kinetic_energy_and_motion": "O 54%, Mo 44%; turns Mo₂O₇ groups"}, {"frequency_cm-1": 58, "symmetry": "Ag", "allowed_in": "Raman", "gruneisen_parameter": null, "slope_cm-1_per_GPa": null, "kinetic_energy_and_motion": "O 50%, Mo 47%"}, {"frequency_cm-1": 65, "symmetry": "Bg", "allowed_in": "Raman", "gruneisen_parameter": -0.3, "slope_cm-1_per_GPa": -0.8, "kinetic_energy_and_motion": "Mo 59%, O 38%; shifts Mo₂O₇ groups"}, {"frequency_cm-1": 68, "symmetry": "Ag", "allowed_in": "Raman", "gruneisen_parameter": 0.3, "slope_cm-1_per_GPa": 0.7, "kinetic_energy_and_motion": "O 52%, Mo 47%; turns Mo₂O₇ groups"}, {"frequency_cm-1": 74, "symmetry": "Au", "allowed_in": "infrared", "gruneisen_parameter": 0.1, "slope_cm-1_per_GPa": 0.2, "kinetic_energy_and_motion": "O 50%, Mo 49%; turns Mo₂O₇ groups"}, {"frequency_cm-1": 76, "symmetry": "Bu", "allowed_in": "infrared", "gruneisen_parameter": 1.2, "slope_cm-1_per_GPa": 3.7, "kinetic_energy_and_motion": "O 55%, Mo 44%; turns Mo₂O₇ groups"}, {"frequency_cm-1": 88, "symmetry": "Bg", "allowed_in": "Raman", "gruneisen_parameter": 1.0, "slope_cm-1_per_GPa": 3.5, "kinetic_energy_and_motion": "O 62%, Mo 36%; turns Mo₂O₇ groups"}, {"frequency_cm-1": 88, "symmetry": "Bu", "allowed_in": "infrared", "gruneisen_parameter": null, "slope_cm-1_per_GPa": null, "kinetic_energy_and_motion": "O 92%; turns Mo₂O₇ groups"}, {"frequency_cm-1": 91, "symmetry": "Ag", "allowed_in": "Raman", "gruneisen_parameter": null, "slope_cm-1_per_GPa": null, "kinetic_energy_and_motion": "O 64%, Mo 34%"}, {"frequency_cm-1": 96, "symmetry": "Bu", "allowed_in": "infrared", "gruneisen_parameter": 1.2, "slope_cm-1_per_GPa": 4.6, "kinetic_energy_and_motion": "Mo 63%, O 34%; turns Mo₂O₇ groups"}, {"frequency_cm-1": 97, "symmetry": "Bg", "allowed_in": "Raman", "gruneisen_parameter": null, "slope_cm-1_per_GPa": null, "kinetic_energy_and_motion": "O 60%, Mo 34%"}, {"frequency_cm-1": 103, "symmetry": "Au", "allowed_in": "infrared", "gruneisen_parameter": 0.2, "slope_cm-1_per_GPa": 1.0, "kinetic_energy_and_motion": "O 67%, Mo 30%; bends Mo₂O₇ groups"}, {"frequency_cm-1": 105, "symmetry": "Bg", "allowed_in": "Raman", "gruneisen_parameter": 0.5, "slope_cm-1_per_GPa": 2.0, "kinetic_energy_and_motion": "O 53%, Mo 44%"}, {"frequency_cm-1": 110, "symmetry": "Ag", "allowed_in": "Raman", "gruneisen_parameter": 0.5, "slope_cm-1_per_GPa": 2.1, "kinetic_energy_and_motion": "O 48%, Mo 48%; shifts Mo₂O₇ groups"}, {"frequency_cm-1": 114, "symmetry": "Bu", "allowed_in": "infrared", "gruneisen_parameter": null, "slope_cm-1_per_GPa": null, "kinetic_energy_and_motion": "O 88%; bends Mo₂O₇ groups"}, {"frequency_cm-1": 118, "symmetry": "Ag", "allowed_in": "Raman", "gruneisen_parameter": null, "slope_cm-1_per_GPa": null, "kinetic_energy_and_motion": "O 63%, Mo 36%; bends Mo₂O₇ groups"}, {"frequency_cm-1": 124, "symmetry": "Bg", "allowed_in": "Raman", "gruneisen_parameter": 0.9, "slope_cm-1_per_GPa": 4.2, "kinetic_energy_and_motion": "O 76%, Mo 23%"}, {"frequency_cm-1": 129, "symmetry": "Au", "allowed_in": "infrared", "gruneisen_parameter": 1.3, "slope_cm-1_per_GPa": 6.8, "kinetic_energy_and_motion": "O 64%, Mo 34%"}, {"frequency_cm-1": 133, "symmetry": "Ag", "allowed_in": "Raman", "gruneisen_parameter": -0.2, "slope_cm-1_per_GPa": -1.0, "kinetic_energy_and_motion": "O 63%, Mo 36%; bends Mo₂O₇ groups"}, {"frequency_cm-1": 146, "symmetry": "Au", "allowed_in": "infrared", "gruneisen_parameter": null, "slope_cm-1_per_GPa": null, "kinetic_energy_and_motion": "O 90%; bends Mo₂O₇ groups"}, {"frequency_cm-1": 147, "symmetry": "Ag", "allowed_in": "Raman", "gruneisen_parameter": -0.7, "slope_cm-1_per_GPa": -4.2, "kinetic_energy_and_motion": "O 91%; bends Mo₂O₇ groups"}, {"frequency_cm-1": 151, "symmetry": "Bu", "allowed_in": "infrared", "gruneisen_parameter": -0.8, "slope_cm-1_per_GPa": -4.9, "kinetic_energy_and_motion": "O 91%; bends Mo₂O₇ groups"}, {"frequency_cm-1": 153, "symmetry": "Bg", "allowed_in": "Raman", "gruneisen_parameter": -0.2, "slope_cm-1_per_GPa": -1.1, "kinetic_energy_and_motion": "O 93%; bends Mo₂O₇ groups"}, {"frequency_cm-1": 160, "symmetry": "Au", "allowed_in": "infrared", "gruneisen_parameter": -0.6, "slope_cm-1_per_GPa": -3.7, "kinetic_energy_and_motion": "O 96%; bends Mo₂O₇ groups"}, {"frequency_cm-1": 161, "symmetry": "Bg", "allowed_in": "Raman", "gruneisen_parameter": -0.4, "slope_cm-1_per_GPa": -2.4, "kinetic_energy_and_motion": "O 83%; bends Mo₂O₇ groups"}, {"frequency_cm-1": 166, "symmetry": "Au", "allowed_in": "infrared", "gruneisen_parameter": 0.3, "slope_cm-1_per_GPa": 2.2, "kinetic_energy_and_motion": "O 73%, Mo 24%"}, {"frequency_cm-1": 167, "symmetry": "Bu", "allowed_in": "infrared", "gruneisen_parameter": 0.1, "slope_cm-1_per_GPa": 0.3, "kinetic_energy_and_motion": "O 97%; bends Mo₂O₇ groups"}, {"frequency_cm-1": 172, "symmetry": "Ag", "allowed_in": "Raman", "gruneisen_parameter": 0.67, "slope_cm-1_per_GPa": 4.5, "kinetic_energy_and_motion": "O 86%; turns Mo₂O₇ groups"}, {"frequency_cm-1": 192, "symmetry": "Ag", "allowed_in": "Raman", "gruneisen_parameter": 0.77, "slope_cm-1_per_GPa": 5.8, "kinetic_energy_and_motion": "O 76%; bends Mo₂O₇ groups"}, {"frequency_cm-1": 195, "symmetry": "Au", "allowed_in": "infrared", "gruneisen_parameter": 0.29, "slope_cm-1_per_GPa": 2.2, "kinetic_energy_and_motion": "O 82%; bends Mo₂O₇ groups"}, {"frequency_cm-1": 200, "symmetry": "Bg", "allowed_in": "Raman", "gruneisen_parameter": -0.09, "slope_cm-1_per_GPa": -0.7, "kinetic_energy_and_motion": "O 82%; bends Mo₂O₇ groups"}, {"frequency_cm-1": 209, "symmetry": "Bu", "allowed_in": "infrared", "gruneisen_parameter": null, "slope_cm-1_per_GPa": null, "kinetic_energy_and_motion": "O 90%; bends Mo₂O₇ groups"}, {"frequency_cm-1": 237, "symmetry": "Bg", "allowed_in": "Raman", "gruneisen_parameter": 0.54, "slope_cm-1_per_GPa": 5.1, "kinetic_energy_and_motion": "O 71%, Mo 29%; bends Mo₂O₇ groups"}, {"frequency_cm-1": 238, "symmetry": "Bu", "allowed_in": "infrared", "gruneisen_parameter": 0.73, "slope_cm-1_per_GPa": 6.8, "kinetic_energy_and_motion": "O 67%, Mo 33%; bends Mo₂O₇ groups"}, {"frequency_cm-1": 239, "symmetry": "Au", "allowed_in": "infrared", "gruneisen_parameter": 0.56, "slope_cm-1_per_GPa": 5.3, "kinetic_energy_and_motion": "O 68%, Mo 30%; bends Mo₂O₇ groups"}, {"frequency_cm-1": 240, "symmetry": "Ag", "allowed_in": "Raman", "gruneisen_parameter": 0.67, "slope_cm-1_per_GPa": 6.3, "kinetic_energy_and_motion": "O 72%, Mo 27%; bends Mo₂O₇ groups"}, {"frequency_cm-1": 268, "symmetry": "Au", "allowed_in": "infrared", "gruneisen_parameter": 1.17, "slope_cm-1_per_GPa": 12.3, "kinetic_energy_and_motion": "O 47%, Mg 46%"}, {"frequency_cm-1": 269, "symmetry": "Bu", "allowed_in": "infrared", "gruneisen_parameter": -0.05, "slope_cm-1_per_GPa": -0.6, "kinetic_energy_and_motion": "Mg 56%, O 31%"}, {"frequency_cm-1": 271, "symmetry": "Bg", "allowed_in": "Raman", "gruneisen_parameter": -0.19, "slope_cm-1_per_GPa": -2.1, "kinetic_energy_and_motion": "O 68%, Mo 24%; bends Mo₂O₇ groups"}, {"frequency_cm-1": 276, "symmetry": "Au", "allowed_in": "infrared", "gruneisen_parameter": 0.13, "slope_cm-1_per_GPa": 1.4, "kinetic_energy_and_motion": "O 66%, Mg 24%; bends Mo₂O₇ groups"}, {"frequency_cm-1": 278, "symmetry": "Ag", "allowed_in": "Raman", "gruneisen_parameter": 0.09, "slope_cm-1_per_GPa": 1.0, "kinetic_energy_and_motion": "O 69%, Mo 22%; bends Mo₂O₇ groups"}, {"frequency_cm-1": 278, "symmetry": "Bu", "allowed_in": "infrared", "gruneisen_parameter": 0.34, "slope_cm-1_per_GPa": 3.7, "kinetic_energy_and_motion": "O 70%, Mo 16%; bends Mo₂O₇ groups"}, {"frequency_cm-1": 281, "symmetry": "Ag", "allowed_in": "Raman", "gruneisen_parameter": 0.08, "slope_cm-1_per_GPa": 0.9, "kinetic_energy_and_motion": "O 69%, Mg 22%; bends Mo₂O₇ groups"}, {"frequency_cm-1": 282, "symmetry": "Bg", "allowed_in": "Raman", "gruneisen_parameter": 0.33, "slope_cm-1_per_GPa": 3.6, "kinetic_energy_and_motion": "O 62%, Mg 20%, Mo 18%; bends Mo₂O₇ groups"}, {"frequency_cm-1": 290, "symmetry": "Ag", "allowed_in": "Raman", "gruneisen_parameter": -0.33, "slope_cm-1_per_GPa": -3.8, "kinetic_energy_and_motion": "O 50%, Mg 40%; bends Mo₂O₇ groups"}, {"frequency_cm-1": 290, "symmetry": "Au", "allowed_in": "infrared", "gruneisen_parameter": 0.25, "slope_cm-1_per_GPa": 2.9, "kinetic_energy_and_motion": "O 69%, Mg 19%; bends Mo₂O₇ groups"}, {"frequency_cm-1": 291, "symmetry": "Bg", "allowed_in": "Raman", "gruneisen_parameter": 0.21, "slope_cm-1_per_GPa": 2.4, "kinetic_energy_and_motion": "O 69%, Mg 23%; bends Mo₂O₇ groups"}, {"frequency_cm-1": 293, "symmetry": "Bu", "allowed_in": "infrared", "gruneisen_parameter": 0.59, "slope_cm-1_per_GPa": 6.8, "kinetic_energy_and_motion": "O 62%, Mg 20%, Mo 18%; bends Mo₂O₇ groups"}, {"frequency_cm-1": 303, "symmetry": "Au", "allowed_in": "infrared", "gruneisen_parameter": 0.41, "slope_cm-1_per_GPa": 4.8, "kinetic_energy_and_motion": "O 56%, Mg 26%, Mo 18%; bends Mo₂O₇ groups"}, {"frequency_cm-1": 305, "symmetry": "Ag", "allowed_in": "Raman", "gruneisen_parameter": -0.31, "slope_cm-1_per_GPa": -3.7, "kinetic_energy_and_motion": "O 74%, Mg 15%; bends Mo₂O₇ groups"}, {"frequency_cm-1": 309, "symmetry": "Bu", "allowed_in": "infrared", "gruneisen_parameter": -0.41, "slope_cm-1_per_GPa": -5.0, "kinetic_energy_and_motion": "O 90%; bends Mo₂O₇ groups"}, {"frequency_cm-1": 310, "symmetry": "Au", "allowed_in": "infrared", "gruneisen_parameter": -0.4, "slope_cm-1_per_GPa": -4.8, "kinetic_energy_and_motion": "O 77%; bends Mo₂O₇ groups"}, {"frequency_cm-1": 311, "symmetry": "Bg", "allowed_in": "Raman", "gruneisen_parameter": -0.27, "slope_cm-1_per_GPa": -3.4, "kinetic_energy_and_motion": "O 77%; bends Mo₂O₇ groups"}, {"frequency_cm-1": 315, "symmetry": "Ag", "allowed_in": "Raman", "gruneisen_parameter": -0.34, "slope_cm-1_per_GPa": -4.2, "kinetic_energy_and_motion": "O 81%; bends Mo₂O₇ groups"}, {"frequency_cm-1": 319, "symmetry": "Bu", "allowed_in": "infrared", "gruneisen_parameter": 0.66, "slope_cm-1_per_GPa": 8.3, "kinetic_energy_and_motion": "O 57%, Mg 26%, Mo 17%; bends Mo₂O₇ groups"}, {"frequency_cm-1": 324, "symmetry": "Au", "allowed_in": "infrared", "gruneisen_parameter": -0.24, "slope_cm-1_per_GPa": -3.1, "kinetic_energy_and_motion": "O 89%; bends Mo₂O₇ groups"}, {"frequency_cm-1": 327, "symmetry": "Ag", "allowed_in": "Raman", "gruneisen_parameter": 0.27, "slope_cm-1_per_GPa": 3.5, "kinetic_energy_and_motion": "O 71%, Mg 20%; bends Mo₂O₇ groups"}, {"frequency_cm-1": 328, "symmetry": "Bg", "allowed_in": "Raman", "gruneisen_parameter": -0.07, "slope_cm-1_per_GPa": -0.9, "kinetic_energy_and_motion": "O 53%, Mg 39%; bends Mo₂O₇ groups"}, {"frequency_cm-1": 331, "symmetry": "Bu", "allowed_in": "infrared", "gruneisen_parameter": 0.21, "slope_cm-1_per_GPa": 2.8, "kinetic_energy_and_motion": "O 75%, Mg 18%; bends Mo₂O₇ groups"}, {"frequency_cm-1": 336, "symmetry": "Bg", "allowed_in": "Raman", "gruneisen_parameter": 0.25, "slope_cm-1_per_GPa": 3.3, "kinetic_energy_and_motion": "O 80%; bends Mo₂O₇ groups"}, {"frequency_cm-1": 337, "symmetry": "Au", "allowed_in": "infrared", "gruneisen_parameter": 0.05, "slope_cm-1_per_GPa": 0.6, "kinetic_energy_and_motion": "O 70%, Mg 22%; bends Mo₂O₇ groups"}, {"frequency_cm-1": 340, "symmetry": "Ag", "allowed_in": "Raman", "gruneisen_parameter": 0.5, "slope_cm-1_per_GPa": 6.7, "kinetic_energy_and_motion": "O 74%, Mg 17%; bends Mo₂O₇ groups"}, {"frequency_cm-1": 343, "symmetry": "Bu", "allowed_in": "infrared", "gruneisen_parameter": 0.35, "slope_cm-1_per_GPa": 4.7, "kinetic_energy_and_motion": "O 71%, Mo 16%; bends Mo₂O₇ groups"}, {"frequency_cm-1": 344, "symmetry": "Au", "allowed_in": "infrared", "gruneisen_parameter": 0.19, "slope_cm-1_per_GPa": 2.6, "kinetic_energy_and_motion": "O 89%; bends Mo₂O₇ groups"}, {"frequency_cm-1": 348, "symmetry": "Bu", "allowed_in": "infrared", "gruneisen_parameter": 0.08, "slope_cm-1_per_GPa": 1.1, "kinetic_energy_and_motion": "O 85%; bends Mo₂O₇ groups"}, {"frequency_cm-1": 349, "symmetry": "Bg", "allowed_in": "Raman", "gruneisen_parameter": 0.49, "slope_cm-1_per_GPa": 6.7, "kinetic_energy_and_motion": "O 59%, Mg 36%; bends Mo₂O₇ groups"}, {"frequency_cm-1": 359, "symmetry": "Ag", "allowed_in": "Raman", "gruneisen_parameter": 0.96, "slope_cm-1_per_GPa": 13.6, "kinetic_energy_and_motion": "O 49%, Mg 45%; stretches Mg–O"}, {"frequency_cm-1": 359, "symmetry": "Bg", "allowed_in": "Raman", "gruneisen_parameter": 1.11, "slope_cm-1_per_GPa": 15.7, "kinetic_energy_and_motion": "O 52%, Mg 35%; bends Mo₂O₇ groups"}, {"frequency_cm-1": 363, "symmetry": "Ag", "allowed_in": "Raman", "gruneisen_parameter": 1.04, "slope_cm-1_per_GPa": 14.9, "kinetic_energy_and_motion": "Mg 49%, O 41%; stretches Mg–O"}, {"frequency_cm-1": 364, "symmetry": "Bg", "allowed_in": "Raman", "gruneisen_parameter": 0.75, "slope_cm-1_per_GPa": 10.8, "kinetic_energy_and_motion": "Mg 51%, O 37%; stretches Mg–O"}, {"frequency_cm-1": 366, "symmetry": "Bu", "allowed_in": "infrared", "gruneisen_parameter": 1.15, "slope_cm-1_per_GPa": 16.6, "kinetic_energy_and_motion": "O 51%, Mg 42%; stretches Mg–O"}, {"frequency_cm-1": 366, "symmetry": "Au", "allowed_in": "infrared", "gruneisen_parameter": 0.99, "slope_cm-1_per_GPa": 14.2, "kinetic_energy_and_motion": "Mg 47%, O 46%; stretches Mg–O"}, {"frequency_cm-1": 373, "symmetry": "Ag", "allowed_in": "Raman", "gruneisen_parameter": 0.65, "slope_cm-1_per_GPa": 9.5, "kinetic_energy_and_motion": "O 70%, Mg 24%; bends Mo₂O₇ groups"}, {"frequency_cm-1": 380, "symmetry": "Bg", "allowed_in": "Raman", "gruneisen_parameter": 0.83, "slope_cm-1_per_GPa": 12.5, "kinetic_energy_and_motion": "O 77%, Mg 16%; bends Mo₂O₇ groups"}, {"frequency_cm-1": 381, "symmetry": "Bu", "allowed_in": "infrared", "gruneisen_parameter": 0.97, "slope_cm-1_per_GPa": 14.5, "kinetic_energy_and_motion": "O 55%, Mg 39%; bends Mo₂O₇ groups"}, {"frequency_cm-1": 393, "symmetry": "Au", "allowed_in": "infrared", "gruneisen_parameter": 1.03, "slope_cm-1_per_GPa": 16.0, "kinetic_energy_and_motion": "O 61%, Mg 32%; bends Mo₂O₇ groups"}, {"frequency_cm-1": 403, "symmetry": "Bg", "allowed_in": "Raman", "gruneisen_parameter": 0.58, "slope_cm-1_per_GPa": 9.2, "kinetic_energy_and_motion": "O 89%; bends Mo₂O₇ groups"}, {"frequency_cm-1": 406, "symmetry": "Ag", "allowed_in": "Raman", "gruneisen_parameter": 0.81, "slope_cm-1_per_GPa": 13.0, "kinetic_energy_and_motion": "O 85%; bends Mo₂O₇ groups"}, {"frequency_cm-1": 411, "symmetry": "Au", "allowed_in": "infrared", "gruneisen_parameter": 0.03, "slope_cm-1_per_GPa": 0.4, "kinetic_energy_and_motion": "O 58%, Mo 37%"}, {"frequency_cm-1": 413, "symmetry": "Bu", "allowed_in": "infrared", "gruneisen_parameter": 0.16, "slope_cm-1_per_GPa": 2.6, "kinetic_energy_and_motion": "O 60%, Mo 32%"}, {"frequency_cm-1": 433, "symmetry": "Bu", "allowed_in": "infrared", "gruneisen_parameter": 0.22, "slope_cm-1_per_GPa": 3.8, "kinetic_energy_and_motion": "O 70%, Mo 24%; bends Mo₂O₇ groups"}, {"frequency_cm-1": 440, "symmetry": "Ag", "allowed_in": "Raman", "gruneisen_parameter": -0.24, "slope_cm-1_per_GPa": -4.2, "kinetic_energy_and_motion": "O 53%, Mo 46%; stretches Mo–O symmetrically"}, {"frequency_cm-1": 446, "symmetry": "Bg", "allowed_in": "Raman", "gruneisen_parameter": 0.03, "slope_cm-1_per_GPa": 0.6, "kinetic_energy_and_motion": "O 54%, Mo 42%; stretches Mo–O symmetrically"}, {"frequency_cm-1": 468, "symmetry": "Au", "allowed_in": "infrared", "gruneisen_parameter": 0.39, "slope_cm-1_per_GPa": 7.1, "kinetic_energy_and_motion": "O 62%, Mg 22%, Mo 16%; stretches Mg–O"}, {"frequency_cm-1": 794, "symmetry": "Bu", "allowed_in": "infrared", "gruneisen_parameter": 0.27, "slope_cm-1_per_GPa": 8.4, "kinetic_energy_and_motion": "O 82%, Mo 18%; stretches Mo–O antisymmetrically"}, {"frequency_cm-1": 796, "symmetry": "Ag", "allowed_in": "Raman", "gruneisen_parameter": 0.27, "slope_cm-1_per_GPa": 8.4, "kinetic_energy_and_motion": "O 85%; stretches Mo–O antisymmetrically"}, {"frequency_cm-1": 799, "symmetry": "Bg", "allowed_in": "Raman", "gruneisen_parameter": 0.28, "slope_cm-1_per_GPa": 8.8, "kinetic_energy_and_motion": "O 85%; stretches Mo–O antisymmetrically"}, {"frequency_cm-1": 800, "symmetry": "Au", "allowed_in": "infrared", "gruneisen_parameter": 0.21, "slope_cm-1_per_GPa": 6.7, "kinetic_energy_and_motion": "O 83%, Mo 16%; stretches Mo–O antisymmetrically"}, {"frequency_cm-1": 846, "symmetry": "Bu", "allowed_in": "infrared", "gruneisen_parameter": 0.31, "slope_cm-1_per_GPa": 10.3, "kinetic_energy_and_motion": "O 85%; stretches Mo–O antisymmetrically"}, {"frequency_cm-1": 847, "symmetry": "Au", "allowed_in": "infrared", "gruneisen_parameter": 0.34, "slope_cm-1_per_GPa": 11.4, "kinetic_energy_and_motion": "O 83%, Mo 17%; stretches Mo–O antisymmetrically"}, {"frequency_cm-1": 849, "symmetry": "Bg", "allowed_in": "Raman", "gruneisen_parameter": 0.13, "slope_cm-1_per_GPa": 4.3, "kinetic_energy_and_motion": "O 82%, Mo 18%; stretches Mo–O antisymmetrically"}, {"frequency_cm-1": 851, "symmetry": "Ag", "allowed_in": "Raman", "gruneisen_parameter": 0.14, "slope_cm-1_per_GPa": 4.8, "kinetic_energy_and_motion": "O 82%, Mo 18%; stretches Mo–O antisymmetrically"}, {"frequency_cm-1": 884, "symmetry": "Bu", "allowed_in": "infrared", "gruneisen_parameter": -0.07, "slope_cm-1_per_GPa": -2.6, "kinetic_energy_and_motion": "O 82%, Mo 18%; stretches Mo–O antisymmetrically"}, {"frequency_cm-1": 889, "symmetry": "Au", "allowed_in": "infrared", "gruneisen_parameter": -0.03, "slope_cm-1_per_GPa": -0.9, "kinetic_energy_and_motion": "O 82%, Mo 18%; stretches Mo–O antisymmetrically"}, {"frequency_cm-1": 891, "symmetry": "Ag", "allowed_in": "Raman", "gruneisen_parameter": 0.0, "slope_cm-1_per_GPa": 0.0, "kinetic_energy_and_motion": "O 83%, Mo 17%; stretches Mo–O antisymmetrically"}, {"frequency_cm-1": 894, "symmetry": "Bg", "allowed_in": "Raman", "gruneisen_parameter": 0.02, "slope_cm-1_per_GPa": 0.6, "kinetic_energy_and_motion": "O 83%, Mo 17%; stretches Mo–O antisymmetrically"}, {"frequency_cm-1": 927, "symmetry": "Ag", "allowed_in": "Raman", "gruneisen_parameter": 0.22, "slope_cm-1_per_GPa": 8.2, "kinetic_energy_and_motion": "O 82%, Mo 18%; stretches Mo–O antisymmetrically"}, {"frequency_cm-1": 933, "symmetry": "Bg", "allowed_in": "Raman", "gruneisen_parameter": 0.04, "slope_cm-1_per_GPa": 1.4, "kinetic_energy_and_motion": "O 82%, Mo 18%; stretches Mo–O antisymmetrically"}, {"frequency_cm-1": 933, "symmetry": "Au", "allowed_in": "infrared", "gruneisen_parameter": 0.22, "slope_cm-1_per_GPa": 8.2, "kinetic_energy_and_motion": "O 82%, Mo 18%; stretches Mo–O antisymmetrically"}, {"frequency_cm-1": 935, "symmetry": "Bu", "allowed_in": "infrared", "gruneisen_parameter": 0.05, "slope_cm-1_per_GPa": 1.9, "kinetic_energy_and_motion": "O 82%, Mo 18%; stretches Mo–O antisymmetrically"}, {"frequency_cm-1": 951, "symmetry": "Au", "allowed_in": "infrared", "gruneisen_parameter": 0.02, "slope_cm-1_per_GPa": 0.8, "kinetic_energy_and_motion": "O 82%, Mo 18%; stretches Mo–O antisymmetrically"}, {"frequency_cm-1": 953, "symmetry": "Ag", "allowed_in": "Raman", "gruneisen_parameter": 0.03, "slope_cm-1_per_GPa": 1.1, "kinetic_energy_and_motion": "O 83%, Mo 17%; stretches Mo–O antisymmetrically"}, {"frequency_cm-1": 964, "symmetry": "Bu", "allowed_in": "infrared", "gruneisen_parameter": 0.03, "slope_cm-1_per_GPa": 0.9, "kinetic_energy_and_motion": "O 84%, Mo 16%; stretches Mo–O antisymmetrically"}, {"frequency_cm-1": 994, "symmetry": "Bg", "allowed_in": "Raman", "gruneisen_parameter": 0.07, "slope_cm-1_per_GPa": 2.7, "kinetic_energy_and_motion": "O 91%; stretches Mo–O"}, {"frequency_cm-1": 997, "symmetry": "Ag", "allowed_in": "Raman", "gruneisen_parameter": 0.05, "slope_cm-1_per_GPa": 1.9, "kinetic_energy_and_motion": "O 94%; stretches Mo–O"}, {"frequency_cm-1": 1001, "symmetry": "Au", "allowed_in": "infrared", "gruneisen_parameter": 0.06, "slope_cm-1_per_GPa": 2.6, "kinetic_energy_and_motion": "O 93%; stretches Mo–O"}, {"frequency_cm-1": 1002, "symmetry": "Bu", "allowed_in": "infrared", "gruneisen_parameter": 0.05, "slope_cm-1_per_GPa": 1.8, "kinetic_energy_and_motion": "O 92%; stretches Mo–O"}, {"frequency_cm-1": 1004, "symmetry": "Bg", "allowed_in": "Raman", "gruneisen_parameter": 0.11, "slope_cm-1_per_GPa": 4.4, "kinetic_energy_and_motion": "O 96%; stretches Mo–O"}, {"frequency_cm-1": 1007, "symmetry": "Bu", "allowed_in": "infrared", "gruneisen_parameter": 0.17, "slope_cm-1_per_GPa": 6.6, "kinetic_energy_and_motion": "O 97%; stretches Mo–O"}, {"frequency_cm-1": 1011, "symmetry": "Au", "allowed_in": "infrared", "gruneisen_parameter": 0.11, "slope_cm-1_per_GPa": 4.3, "kinetic_energy_and_motion": "O 96%; stretches Mo–O"}, {"frequency_cm-1": 1016, "symmetry": "Ag", "allowed_in": "Raman", "gruneisen_parameter": 0.11, "slope_cm-1_per_GPa": 4.6, "kinetic_energy_and_motion": "O 95%; stretches Mo–O"}, {"frequency_cm-1": 1031, "symmetry": "Bg", "allowed_in": "Raman", "gruneisen_parameter": 0.07, "slope_cm-1_per_GPa": 2.7, "kinetic_energy_and_motion": "O 85%; stretches Mo–O"}], "bulk_modulus_GPa": 25, "percent_change_of_axes_for_1_percent_of_volume": {"a": 0.11, "b": 0.18, "c": 0.64}}, "ground_state": {"method": "r²SCAN", "program": "dft", "energy_above_hull_meV_per_atom": 6, "magnetic_order": "none"}, "notes_on_the_results": {"notes": ["The lines at 50, 52, 58, 88, 91, 97, 114, 118, 146 and 209 cm⁻¹ move too unevenly on the two sides to have a single slope. Squeezing and stretching give Grüneisen parameters of 2.67 and −1.07 at 50 cm⁻¹; 2.48 and −1.46 at 52 cm⁻¹; 3.27 and −0.78 at 58 cm⁻¹; 3.32 and 0.81 at 88 cm⁻¹; 3.72 and 1.01 at 91 cm⁻¹; 2.40 and 0.73 at 97 cm⁻¹; 1.33 and −0.03 at 114 cm⁻¹; 1.68 and 0.06 at 118 cm⁻¹; 2.13 and 0.69 at 146 cm⁻¹; 0.65 and −0.40 at 209 cm⁻¹. Any other figure for such a line is the mean of the two sides', and counts as no value.", "A separate calculation of its harmonic spectrum, by frozen waves, found no imaginary mode at its own wavevectors."]}, "run_times": {"this_property": ["r²SCAN relaxation in a fixed cell, 9 runs (40 atoms, 72 k-points): from 39 s (3 steps) to 73 s (7 steps) on 16 vCPUs (AMD EPYC), summing to 8.8 min.", "r²SCAN DFPT Γ-point phonons with their ground state, 3 runs (40 atoms, 18 k-points): 2.0 to 2.9 min each on 16 vCPUs (AMD EPYC), summing to 6.9 min.", "Together these used 4.2 vCPU-hours."]}}